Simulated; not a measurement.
{"formula": "CsMn2P6O18", "space_group": "P-1", "property": "magnetic ground state among collinear orders", "method": {"name": "r²SCAN+U (U = 1.7 eV on Mn)", "program": "dft", "known_error": "On oxides and halides with a U in our tests, it told rightly whether a magnet has a net moment or is an antiferromagnet in 158 of 184, missed measured ordered moments by 0.3 μB on average, and gave an order to 10 of 11 that really have none. Its competing phases and elements may have used any of our builds. Put on one zero, their energies agreed within 0.13 meV per atom in nine of ten, but about one magnetic run in fifty ended in another state."}, "notes": ["The moments are spins alone, and a site's is that within a sphere whose radius is about 0.4 of its atom's shortest bond.", "A label such as Mn2 counts that element's sites, in the structure's order.", "In our tests on oxides of divalent Mn or Ni, the gap in r²SCAN with a U was mostly too narrow, by up to 1.8 eV."], "caution": "Some of these results are doubtful; see the notes after them.", "values": {"magnetic_order": "antiferromagnetic", "kind_of_order_is_decided_in_this_method": true, "net_moment_μB_per_formula_unit": 0.0, "site_moments_μB": {"Mn2": [4.23, -4.23], "Mn1": [3.41, -3.41], "O2": [0.03, -0.03]}, "list_of_orders": [{"order": "the ground state's order (spins opposed in all of the Mn2–Mn2 pairs at 5.22 Å, none of the Mn1–Mn2 pairs at 6.33 Å and none at 6.42 Å)", "energy_meV_per_magnetic_atom": -1.5}, {"order": "spins opposed in all of the Mn2–Mn2 pairs at 5.22 Å, all of the Mn1–Mn2 pairs at 6.33 Å and none at 6.42 Å", "energy_meV_per_magnetic_atom": -1.4}, {"order": "parallel spins", "energy_meV_per_magnetic_atom": 0}]}, "structure": {"cell": {"a": 5.22, "b": 8.868, "c": 9.16, "alpha": 89.13, "beta": 74.66, "gamma": 74.64}, "sites": [["Cs", "1a", 0, 0, 0], ["Mn", "1e", 0.5, 0.5, 0], ["Mn", "1f", 0.5, 0, 0.5], ["P", "2i", 0.0497, 0.5439, 0.793], ["P", "2i", 0.0941, 0.7614, 0.542], ["P", "2i", 0.4944, 0.2558, 0.7531], ["O", "2i", 0.1447, 0.6033, 0.6307], ["O", "2i", 0.1576, 0.6102, 0.9051], ["O", "2i", 0.1877, 0.2004, 0.4782], ["O", "2i", 0.1901, 0.8815, 0.6079], ["O", "2i", 0.1915, 0.361, 0.7597], ["O", "2i", 0.257, 0.4353, 0.1701], ["O", "2i", 0.3144, 0.6828, 0.3847], ["O", "2i", 0.4362, 0.7047, 0.1045], ["O", "2i", 0.4999, 0.0902, 0.7274]], "relaxed_in": "r²SCAN+U (U = 1.7 eV on Mn)", "starting_structure": "a calculated one from the Materials Project"}, "ground_state": {"method": "r²SCAN+U", "program": "dft", "energy_above_hull_meV_per_atom": 1}, "notes_on_the_results": {"notes": ["By their coarse meshes of k-points, the list's energies can be several meV off.", "The crystal's relaxation began in space group P1 with 27 atoms in the primitive cell, and ended within 0.03 Å of the higher symmetry of space group P-1.", "Spins are opposed in all of the Mn1–Mn1 pairs at 5.22 Å and in all of the Mn2–Mn2 pairs at 5.22 Å. The spins form alternating (100) layers, 4.8 Å apart.", "This is the lowest state found from 11 collinear starts. The list's distances and energies, per Mn, are from rougher runs with fewer k-points, on the structure relaxed from parallel spins. With the two compared states relaxed and with the full k-points, this state lies 1.5 meV per Mn below parallel spins. The list leaves out further states, from +0.2 up.", "The electrons with a U may settle in several states, and this is the lowest that a search found in this cell."]}}